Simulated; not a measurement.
{"formula": "Nb5Se4", "space_group": "I4/m", "property": "plasma frequency and Fermi velocity", "method": {"name": "r²SCAN", "program": "The DFT code and BoltzTraP2 26.3.1", "known_error": "In our tests on 28 metals, its plasma frequencies missed the measured ones by 13% in the median and were mostly too high, most of all in the magnets Fe and FeSn, at 1.7 and 2.6 times the measured."}, "notes": ["BoltzTraP2 interpolated the bands from 527 irreducible k-points. The sums over the Fermi surface are at 300 K, without spin–orbit coupling. The plasma frequency is Drude's, unscreened. All electrons are taken to have one mean free path λ, which isn't calculated. Correlations that make electrons heavier are left out."], "structure": {"cell": {"a": 9.943, "c": 3.45}, "sites": [["Nb", "2a", 0, 0, 0], ["Nb", "8h", 0.3048, 0.3737, 0], ["Se", "8h", 0.0589, 0.2809, 0]], "relaxed_in": "r²SCAN", "starting_structure": "a calculated one from the Materials Project"}, "values": {"plasma_frequency_eV": 3.01, "rms_fermi_velocity_1e5_m_per_s": 3.46, "resistivity_times_mean_free_path_1e-16_ohm_m2": 21.8, "lowest_plasma_frequency_eV": 2.65, "highest_plasma_frequency_eV": 3.62, "resistivity_times_mean_free_path_along_best_axis_1e-16_ohm_m2": 15.1, "resistivity_times_mean_free_path_along_worst_axis_1e-16_ohm_m2": 28.0}, "ground_state": {"method": "r²SCAN", "program": "dft", "energy_above_hull_meV_per_atom": 12, "magnetic_order": "none"}, "notes_on_the_results": {"notes": ["The plasma frequency is 2.65 eV in the ab plane and 3.62 along c, with a root mean square of 3.01.", "The resistivity times λ is 28.0 × 10⁻¹⁶ Ω m² in the ab plane and 15.1 along c, with a harmonic mean of 21.8."]}, "run_times": {"this_property": ["r²SCAN single point with band energies, 5 runs (9 atoms, 324 k-points): from 11 s (bands at 96 k-points) to 29 s (bands at 527 k-points) on 16 vCPUs, summing to 93 s.", "BoltzTraP2, band interpolation and Boltzmann transport, 3 runs (9 atoms, 5 bands): from 4 s (96 irreducible k-points) to 4 s (527 irreducible k-points) on 4 vCPUs (AMD EPYC), summing to 12 s.", "Together these used 26 vCPU-minutes."]}}